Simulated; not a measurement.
{"formula": "SrAmHfTiO6", "space_group": "F-43m", "property": "magnetic ground state among collinear orders", "method": {"name": "r²SCAN+U (U = 1.4 eV on Ti)", "program": "dft", "known_error": "On oxides and halides with a U in our tests, it told rightly whether a magnet has a net moment or is an antiferromagnet in 158 of 184, missed measured ordered moments by 0.3 μB on average, and gave an order to 10 of 11 that really have none."}, "notes": ["The moments are spins alone, and a site's is that within a sphere whose radius is about 0.4 of its atom's shortest bond.", "The values with spin–orbit coupling rest on a further run, with no atom moved and the spins started along c. All the others leave it out.", "The polarisation is averaged over about 0.1 eV.", "Nearly all the compounds of Am from which the hull is built are copies of like elements' compounds, so a missing competing phase is likelier than usual.", "A partly filled 5f shell has several states in r²SCAN, and a calculation can end in one that is up to 0.1 eV per atom above the lowest, with another gap and another ranking of the magnetic orders. In our tests against measurement, r²SCAN bound trivalent americium too weakly, by about 0.8 eV for each Am atom, and tetravalent by 0.4. So it can make americium divalent where it really isn't.", "The moments on americium are the spins alone, without the orbital moment. In trivalent americium, the usual kind, the orbital moment cancels the spin, so americium may really have no moment."], "caution": "Some of these results are doubtful; see the notes after them.", "values": {"magnetic_order": "ferromagnetic", "kind_of_order_is_decided_in_this_method": true, "net_moment_μB_per_formula_unit": 7.0, "magnetisation_T": 0.63, "site_moments_μB": {"Am": 6.44, "Ti": 0.12}, "spin_polarisation_at_fermi_level_percent": 100, "whole_band_gap_of_the_insulating_spin_eV": 3.49, "with_spin_orbit": {"sizes_of_spin_moments_μB": {"Am": 6.23, "Ti": 0.16}, "net_spin_moment_μB_per_formula_unit": 6.85}, "without_it_on_the_same_k_points": {"sizes_of_spin_moments_μB": {"Am": 6.44, "Ti": 0.12}, "net_spin_moment_μB_per_formula_unit": 7.0}, "list_of_orders": [{"order": "parallel spins", "energy_meV_per_magnetic_atom": 0}, {"order": "spins opposed in 1/3 of the Am–Am pairs at 5.68 Å", "energy_meV_per_magnetic_atom": 10.5}, {"order": "spins opposed in half of the Am–Am pairs at 5.68 Å", "energy_meV_per_magnetic_atom": 14.2}, {"order": "spins opposed in 2/3 of the Am–Am pairs at 5.68 Å", "energy_meV_per_magnetic_atom": 19.8}]}, "structure": {"cell": {"a": 8.028}, "sites": [["Sr", "4a", 0, 0, 0], ["Am", "4b", 0.5, 0.5, 0.5], ["Hf", "4c", 0.25, 0.25, 0.25], ["Ti", "4d", 0.75, 0.75, 0.75], ["O", "24g", 0.506, 0.25, 0.25]], "relaxed_in": "r²SCAN+U (U = 1.4 eV on Ti)", "starting_structure": "a guess, made by putting other elements into another crystal's structure, with its cell estimated from like compounds, by learned potentials and a fit to DFT's volumes"}, "ground_state": {"method": "r²SCAN+U", "program": "dft", "energy_above_hull_meV_per_atom": 54}, "notes_on_the_results": {"notes": ["By their coarse meshes of k-points, the list's energies can be several meV off.", "The pairs that O bridges at over 140° are Am–O–Am at 5.68 Å (178°).", "This is the lowest state found from ten collinear starts. The list's distances and energies, per Am, are from rougher runs with fewer k-points, on the structure relaxed from parallel spins. With the full k-points, and relaxed only where that promised a gain, the best other state of short period (spins opposed in half of the pairs at 5.68 Å) lies 13.9 meV per Am higher. An order that turns over less often, as with two layers up and two down, or unevenly, as with one spin in four, lies closer to parallel spins, at +10.4 meV per Am with the full k-points, but isn't counted as the best other state.", "It is a half-metal, with its gap in the minority spin. r²SCAN puts the filled 5f levels of americium too high and the empty ones too low, which can close a gap, and then makes its magnetic order and spin polarisation unreliable.", "The crystal comes out as a metal with its U, which suits insulators: a U favours moments, and an order of charges or orbitals that would open a gap can be missed.", "Spin–orbit coupling takes the ground state's density of states at the Fermi level from 0.07 to 0.32 per eV per atom."]}}